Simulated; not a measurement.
{"formula": "VRh2Pt8", "space_group": "C2/m", "property": "magnetic ground state among collinear orders", "method": {"name": "r²SCAN", "program": "dft", "known_error": "On metals of V to Ni other than oxides and halides in our tests, it told rightly whether a magnet has a net moment or is an antiferromagnet in 82 of 96, made strong magnets' net moments 14% too large on average, and gave moments to 13 of 22 that have no magnetic order. Its competing phases and elements may have used any of our builds. Put on one zero, their energies agreed within 0.13 meV per atom in nine of ten, but about one magnetic run in fifty ended in another state."}, "notes": ["The moments are spins alone, and a site's is that within a sphere whose radius is about 0.4 of its atom's shortest bond.", "A label such as Pt1 counts that element's sites, in the structure's order.", "The values with spin–orbit coupling rest on a further run, with no atom moved and the spins started along c. All the others leave it out.", "Moments that are too large can reverse the polarisation's sign, as they do in iron.", "In our tests r²SCAN made most magnetic metals' net moments too large, a few by over half. A weak moment can be several times too large, and even a large one may not be real."], "caution": "Some of these results are doubtful; see the notes after them.", "structure": {"cell": {"a": 14.054, "b": 3.889, "c": 6.187, "beta": 105.53}, "sites": [["V", "2a", 0, 0, 0], ["Rh", "4i", 0.276, 0, 0.3715], ["Pt", "4i", 0.0912, 0, 0.4415], ["Pt", "4i", 0.1808, 0, 0.9123], ["Pt", "4i", 0.3666, 0, 0.822], ["Pt", "4i", 0.4543, 0, 0.2683]], "relaxed_in": "r²SCAN", "starting_structure": "a calculated one from the Alexandria database"}, "values": {"magnetic_order": "ferrimagnetic", "kind_of_order_is_decided_in_this_method": true, "net_moment_μB_per_formula_unit": 1.45, "magnetisation_T": 0.1, "site_moments_μB": {"V": -1.08, "Rh": 0.62, "Pt1": 0.22, "Pt2": 0.16, "Pt3": 0.2, "Pt4": 0.17}, "spin_polarisation_at_fermi_level_percent": -13, "with_spin_orbit": {"sizes_of_spin_moments_μB": {"V": 1.0, "Rh": 0.52, "Pt": 0.15}, "net_spin_moment_μB_per_formula_unit": 1.04}, "without_it_on_the_same_k_points": {"sizes_of_spin_moments_μB": {"V": 1.14, "Rh": 0.66, "Pt": 0.2}, "net_spin_moment_μB_per_formula_unit": 1.58}, "list_of_orders": [{"order": "the ground state's order (spins opposed in all of the Rh–V pairs at 3.94 Å)", "energy_meV_per_magnetic_atom": -3.3}, {"order": "no moments", "energy_meV_per_magnetic_atom": 0}]}, "ground_state": {"method": "r²SCAN", "program": "dft", "energy_above_hull_meV_per_atom": 21}, "notes_on_the_results": {"notes": ["By their coarse meshes of k-points, the list's energies can be several meV off.", "The polarisation is averaged over about 0.1 eV, and is negative since it favours the minority spin.", "Spins are parallel out to 3.89 Å, and opposed in all of the Rh–V pairs at 3.94 Å and in all at 4.72 Å.", "This is the lowest state found from 13 collinear starts. The list's distances and energies, per V or Rh atom, are from rougher runs with fewer k-points, on the structure relaxed from parallel spins. With the two compared states relaxed and with the full k-points, this state lies 6.1 meV per V or Rh atom below the state without moments."]}}